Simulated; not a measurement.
{"formula": "Ag3InGa2Se6", "space_group": "I-4", "property": "piezoelectric response", "method": {"name": "r²SCAN+rVV10, from the Berry phases and stresses of strained cells, the Born charges and the vibrations at Γ, at 0 K, with the response to a field in r²SCAN", "program": "dft", "known_error": "In our tests of r²SCAN on three crystals like wurtzite, d₃₃ was 2 to 20% from the measured one, and a soft crystal's coefficients, or those whose electrons' and atoms' parts largely cancel, can be much further off."}, "notes": ["The coefficients are the independent ones of one domain, in Voigt's notation, with x along a and y in the plane of a and b. e is for a held strain, and d for a free crystal. Both change sign in the inverted crystal.", "The remaining notes are on the crystal's structure and ground state.", "r²SCAN+rVV10 puts Cu's and Ag's filled d levels too high, so such a compound's gap is typically 0.6 to 1.1 eV too narrow, and can close."], "caution": "Some of these results are doubtful; see the notes after them.", "values": {"largest_longitudinal_e_C_per_m2": 0.3, "largest_longitudinal_d_pC_per_N": null, "largest_shear_d_pC_per_N": null, "size_of_hydrostatic_d_pC_per_N": 0.0, "largest_longitudinal_g_mV_m_per_N": null, "largest_thickness_coupling_k2_percent": 1.1, "largest_shear_thickness_coupling_k2_percent": null, "largest_clamped_film_e31f_C_per_m2": 0.42, "largest_harvesting_figure_GPa": null, "e_C_per_m2": {"e14": -0.35, "e15": 0.01, "e31": 0.02, "e36": -0.09}, "d_pC_per_N": null, "elastic_constants_GPa": {"C11": 74.0, "C12": 52.6, "C13": 52.3, "C33": 66.5, "C44": 14.7, "C66": 23.6, "C16": 0.1}}, "structure": {"cell": {"a": 6.027, "c": 33.686}, "sites": [["Ag", "2a", 0, 0, 0], ["Ag", "2c", 0, 0.5, 0.25], ["Ag", "4e", 0, 0, 0.3364], ["Ag", "4f", 0, 0.5, 0.5798], ["In", "4e", 0, 0, 0.166], ["Ga", "2b", 0, 0, 0.5], ["Ga", "2d", 0, 0.5, 0.75], ["Ga", "4f", 0, 0.5, 0.0804], ["Se", "8g", 0.2189, 0.2512, 0.46], ["Se", "8g", 0.229, 0.2606, 0.1204], ["Se", "8g", 0.2341, 0.2666, 0.7904]], "relaxed_in": "r²SCAN+rVV10", "starting_structure": "a calculated one from the Materials Project"}, "ground_state": {"method": "r²SCAN+rVV10", "program": "dft", "energy_above_hull_meV_per_atom": 1, "magnetic_order": "none"}, "notes_on_the_results": {"notes": ["Strain coefficients, for a free crystal, as calculated but too unsure to count: d₁₄ = −23.7, d₁₅ = 1.0, d₃₁ = 0.9 and d₃₆ = −3.7 pC/N.", "The longitudinal e is largest in size along (x, y, z) = (0.58, 0.58, 0.58), at −0.30 C/m². Of that, +0.71 comes from the electrons with the atoms held, and −1.01 from the atoms' shifts.", "A plate's most nearly longitudinal thickness vibration has a coupling k² of up to 1.1%, with the plate's normal along (x, y, z) = (0.54, 0.59, 0.60). Along it, the static permittivity with the cell held is 10.7, and the stiffness against stretching is 82 GPa. A shear thickness vibration's k² is too unsure to count as a result, since a small error in the forces would change it by more than a quarter.", "In a film that its substrate holds in the plane, the transverse coefficient e₃₁,f, which is the charge on its faces for a stretch in the plane, is up to 0.42 C/m² in size, with the film's normal along (x, y, z) = (0.52, 0.59, 0.61). With that normal, e₃₁,f is +0.42 C/m² for a stretch along (x, y, z) = (−0.50, −0.38, 0.78), against +0.25 for one across that. Of the +0.42, −0.72 comes from the electrons with the atoms held, and +1.14 from the atoms' shifts. Its square over the permittivity is too unsure to count as a result, since a small error in the forces would change that by more than a quarter.", "The strain coefficients d are too unsure to count one by one, since together they would change by more than a quarter with C₁₁, C₂₂, … C₆₆ each 1 GPa stiffer and the vibrations stiffer by their likely error. Most of that change comes from the vibrations, the lowest of which is at 17 cm⁻¹. So stiffened, the largest longitudinal d would be 6.9 pC/N, a plate's largest voltage coefficient g would be 70.4 mV m/N and the largest shear coefficient would be 16.2 pC/N. The crystal isn't polar, so an equal pressure on all sides gives no polarisation.", "Those oversensitive figures came out as follows: the shear k² 8.0%, e₃₁,f²/ε 1.8 GPa, the largest longitudinal d 9.8 pC/N, a plate's largest g 97.8 mV m/N and the largest shear coefficient 23.7 pC/N.", "The lowest vibration at Γ, at 17 cm⁻¹, is too near zero to tell whether the crystal would distort."]}, "run_times": {"this_property": ["r²SCAN+rVV10 finite-difference Γ-point phonons with their ground state (24 atoms, 72 k-points): 21 min on 16 vCPUs (AMD EPYC).", "r²SCAN DFPT permittivity and Born charges with their ground state (24 atoms, 72 k-points, further k-points of its own for the field's response): 13 s on one H100 GPU.", "r²SCAN+rVV10 single point with Berry-phase polarisation, 3 runs (24 atoms, 8×8×8 k-mesh): 8.3 to 16 min each on 32 vCPUs (AMD EPYC), summing to 39 min.", "r²SCAN+rVV10 single point with Berry-phase polarisation, 2 runs (24 atoms, 8×8×8 k-mesh): 73 s to 2.0 min each on one H100 GPU.", "Together these used 26 vCPU-hours and 3.4 min of an H100."]}}